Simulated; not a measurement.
{"formula": "Ta2MnRu3", "space_group": "P4/mmm", "property": "magnetic ground state among collinear orders", "method": {"name": "r²SCAN", "program": "dft", "known_error": "On metals of V to Ni other than oxides and halides in our tests, it told rightly whether a magnet has a net moment or is an antiferromagnet in 82 of 96, made strong magnets' net moments 14% too large on average, and gave moments to 13 of 22 that have no magnetic order. Its competing phases and elements may have used any of our builds. Put on one zero, their energies agreed within 0.13 meV per atom in nine of ten, but about one magnetic run in fifty ended in another state."}, "notes": ["The moments are spins alone, and a site's is that within a sphere whose radius is about 0.4 of its atom's shortest bond.", "A label such as Ru2 counts that element's sites, in the structure's order.", "The values with spin–orbit coupling rest on a further run, with no atom moved and the spins started along c. All the others leave it out.", "Plain r²SCAN's moments in the antiferromagnetic metals that we tested were about right where the measured ones are large, but 1 to 2 μB too high where those are about 2 μB or less. Plain r²SCAN also gives moments, small or large, to many metals that have no magnetic order."], "caution": "Some of these results are doubtful; see the notes after them.", "structure": {"cell": {"a": 3.154, "c": 9.21}, "sites": [["Ta", "2g", 0, 0, 0.3221], ["Mn", "1a", 0, 0, 0], ["Ru", "1d", 0.5, 0.5, 0.5], ["Ru", "2h", 0.5, 0.5, 0.1695]], "relaxed_in": "r²SCAN", "starting_structure": "a calculated one from the Alexandria database"}, "values": {"magnetic_order": "antiferromagnetic", "kind_of_order_is_decided_in_this_method": false, "net_moment_μB_per_formula_unit": 0.0, "site_moments_μB": {"Mn": [4.01, -4.01], "Ru2": [0.35, -0.35]}, "with_spin_orbit": {"sizes_of_spin_moments_μB": {"Mn": 4.01, "Ru": {"from": 0.0, "to": 0.35}}}, "without_it_on_the_same_k_points": {"sizes_of_spin_moments_μB": {"Mn": 4.01, "Ru": {"from": 0.0, "to": 0.35}}}, "list_of_orders": [{"order": "the ground state's order (spins opposed in none of the Mn–Mn pairs at 3.15 Å and all at 9.21 Å)", "energy_meV_per_magnetic_atom": -4.6}, {"order": "spins opposed in none of the Mn–Mn pairs at 3.15 Å and half at 9.21 Å", "energy_meV_per_magnetic_atom": -1.6}, {"order": "parallel spins", "energy_meV_per_magnetic_atom": 0}, {"order": "spins opposed in all of the Mn–Mn pairs at 3.15 Å and none at 9.21 Å", "energy_meV_per_magnetic_atom": 71}]}, "ground_state": {"method": "r²SCAN", "program": "dft", "energy_above_hull_meV_per_atom": 0}, "notes_on_the_results": {"notes": ["By their coarse meshes of k-points, the list's energies can be several meV off.", "The magnetic order is undecided, since the lowest states are too close to rank with confidence. One of them has a net moment of 4.7 μB per formula unit, and the values are for another. Spins are parallel out to 8.92 Å, and opposed in all of the Mn–Mn pairs at 9.21 Å and in none at 9.46 Å. The spins form alternating (001) layers, 9.2 Å apart.", "This is the lowest state found from ten collinear starts. The list's distances and energies, per Mn, are from rougher runs with fewer k-points, on the structure relaxed from parallel spins. With the full k-points, and relaxed only where that promised a gain, this state lies 0.9 meV per Mn below parallel spins. Relaxing this order promised next to no gain, so its structure is the one to which the parallel start relaxed. The list leaves out further states, from +73 up."]}}